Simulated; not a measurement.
{"property": "charge levels of a point defect", "host": "zinc-blende AlAs", "formula": "AlAs", "space_group": "F-43m", "defect": "Be on a site of Al", "symbol": "Be_Al", "method": "The defects' values and the gaps are calculated by DFT, and not measured. The main ones are the hybrid HSE06's, with r²SCAN's beside them where those were obtained. The program is the DFT code, a plane-wave PAW code, at 420 eV, with one mean-value k-point in each supercell. In every functional the cell is held at r²SCAN's lattice, and the host's sites and the distances between them are r²SCAN's. At each charge r²SCAN relaxed many starts in the small cell (sites, bonds made or broken, spins and random moves), and the best of those in the main cell. HSE06 then relaxed the best few at the charges that might be stable, with further starts where a carrier might settle on one atom. In the main cell the lowest states' energies add r²SCAN's change from that k-point to a 2×2×2 mesh. Charged cells have Kumagai and Oba's correction (Phys. Rev. B 89, 195205), by our own code, with the static permittivity. Band edges are the perfect crystal's in the same functional, a hybrid's from a coarse mesh plus r²SCAN's change to a fine one, and they aren't shifted to the measured gap. As a check of the size, r²SCAN's lowest structures were relaxed again in the large cell. There is no spin–orbit coupling, dispersion term or vibrational energy. Each run's spin is collinear and fixed. Open shells with no net spin were tried only on dangling bonds in a covalent crystal, or where some moments had turned over by themselves. Holes on separate anions were mostly tried only with parallel spins, so their net spin is undecided.", "known_error": "Against 60 measured levels of pairs, most of them in Si and none a deep one in an oxide, this method's HSE06 missed by 0.09 eV on average and by at most 0.42, so close levels or spins may be in the wrong order, and 14 of the 60 came out metastable or at or beyond a band's edge. Against 18 measured binding energies HSE06 missed by 0.21 eV on average and by at most 0.74, nearly always binding too strongly. Other functionals' values weren't checked against measurements. Levels in wide-gap oxides and nitrides are probably less sure, since they move with the share of exact exchange. The large cell moved about 95% of r²SCAN's levels and bindings by 0.09 eV or less, though it tends to move a layered host's further. Searching 61 defects again, with three times the random moves, found a lower state in HSE06 for 5 of them, by 0.2 to 0.5 eV, and at 7 of 183 stable charges.", "definitions": "Each charge has the lowest sites, shape and spin that were found for it, so a level may join states on unlike sites. Levels are thermodynamic. Stable charges, structures and unlabelled values are HSE06's. A level at or just beyond an edge is of a localised state, and may lie inside the real gap, above all where HSE06's is too narrow. Another functional's values are for the same charges, from its own valence band, and may lie outside its own gap. They're left out where no such state was obtained in it, or its lowest isn't counted. A state isn't counted if a carrier has over 30% of its weight spread on the far half of the atoms, so shallow, hydrogen-like levels are missing, and such a donor or acceptor shows as charged across the gap. Nor is one in which the host breaks down at an extreme charge, by joining its anions with more holes than the parts bring or by further atoms leaving their sites, though most that have a milder charge's shape do count, as do most pairs with v_O at +2. Such states weren't searched in full. A state's energy is its cell's less the perfect cell's, with its electrons exchanged at the valence band's top and no reservoir for its atoms. Its nearest atoms are in Å from its middle. An atom's moment is the spin in its share of the cell, which can be a neighbour's dangling bond's. A small v is a vacancy.", "notes_with_values_in_HSE06_unless_they_name_another_method": [], "band_gap_eV": {"HSE06": 2.09, "r2SCAN": 1.82}, "stable_charges_in_HSE06": [-1], "charge_transition_levels": [], "states": [{"method": "HSE06, with r²SCAN's change to the finer mesh in its energy", "charge": -1, "stable_for_fermi_levels_eV": [0.0, 2.09], "net_spin_μB": 0, "structure": "One Be lies on a 4-fold site of Al, with 4 As at 2.30 Å.", "energy_eV": {"HSE06": 446.965}, "of_which_Kumagai_Oba_correction_eV": 0.135, "nearest_atoms": ["Be 0.00 0.00 0.00", "As -1.33 -1.33 1.33", "As 1.33 -1.33 -1.33", "As 1.33 1.33 1.33", "As -1.33 1.33 -1.33"]}], "search": {"charges_tried": [-3, -2, -1, 0, 1], "r2SCAN_relaxations_in_the_small_cell": 135, "r2SCAN_relaxations_in_the_main_cell": 5, "HSE06_relaxations": 1}, "host_crystal": {"lattice": "relaxed in r²SCAN", "primitive_cell_Å": ["2.8390 -2.8390 0.0000", "-2.8390 0.0000 -2.8389", "2.8390 2.8390 0.0000"], "atoms_Å": ["Al 0.0000 0.0000 0.0000", "As 1.4195 -1.4195 -1.4195"], "static_permittivity_in_r2SCAN_xx_yy_zz": [10.2, 10.2, 10.2], "supercells": {"small": {"atoms": 64, "nearest_image_Å": 11.4}, "main": {"atoms": 216, "nearest_image_Å": 17.0, "matrix": [[-3, -6, -3], [-3, 0, 3], [-3, 0, -3]], "k_point": [0.23, -0.23, -0.25]}, "large": {"atoms": 512, "nearest_image_Å": 22.7}}}, "run_times": ["search of many r²SCAN relaxations, four at a time, in the small cell, 5 runs (64 atoms): 257 to 856 s each on 16 vCPUs (AMD EPYC).", "r²SCAN relaxation, in the main cell, 6 runs: 5 to 9 s each on one H100.", "HSE06 band edges, in the primitive cell (2 atoms): 7 s on 32 vCPUs (AMD EPYC).", "r²SCAN band edges, in the primitive cell, 2 runs (2 atoms): 5 to 24 s each on 32 vCPUs (AMD EPYC).", "HSE06 relaxation, in the main cell, 2 runs: 11 to 13 s each on one H100.", "r²SCAN single point, in the main cell on 2×2×2 k-points, 3 runs: 8 to 9 s each on one H100.", "r²SCAN single point, in the main cell: 4 s on one H100.", "r²SCAN relaxation, in the large cell, 2 runs: 11 to 14 s each on one H100."]}